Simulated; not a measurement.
{"reaction": "[Ti(OH)(H₂O)₅]³⁺ + e⁻ ⇌ [Ti(OH)(H₂O)₅]²⁺", "what": "Reduction of Ti(IV) with only water's ligands, at a net charge of +3, to Ti(III), with no proton", "about": "An equilibrium in water at 25 °C and infinite dilution, of the sort that decides what wet etches, cleans and polishes dissolve and keep in solution. A complex here has one central atom, and is given in its lowest form found, with whatever number of bound waters that has. Ions and ligands are crossed to fill series, so many of these species would really precipitate, polymerise or react further, or form too slowly to be seen, and none of that is considered.", "series": ["Reduction of M(IV) with only water's ligands, at a net charge of +3, to M(III), with no proton", "Reduction of Ti(IV) with only water's ligands, at a net charge of q, to Ti(III), with no proton"], "method": {"solvent": "There are two models of the water, both inside a continuum. The fuller one gives each solute 12 explicit outer waters, beyond any that are bound to its centre. The other has no outer waters. The continuum has no hydrogen bonds, and hydrates small or highly charged ions too weakly, so without outer waters a reaction that neutralises charge is often too favourable by many powers of ten.", "structures": "The learned potential OrbMol-v2, with a cheap continuum and corrections from DFT, searched the number of bound waters, the donors, the protons' places, the shape and the conformation. The lowest forms were then relaxed in B3LYP-D4 by PySCF, in C-PCM water with SMD's radii, with def2-SVP on H to F, def2-TZVP on heavier atoms (less the main groups' f functions), and diffuse functions on N, chalcogens and halogens. They were ranked by their free energy in ωB97M-V, the main method, less 8 kJ/mol for each bound water, which is our estimate of its gain from outer waters. The lowest was given outer waters, as were any close second and any likely form with one or two more bound waters, which may last only among outer ones. The lowest of those was then taken, by that method and the potential's vibrations, or by DFT's own where those were in doubt. It's used in every method. The model with no outer waters uses the form from which that cluster was begun, which needn't be its own lowest. Except under its clusters, a species is described below as it is with no outer waters.", "outer_waters": "The learned potential searched about 250 arrangements of the outer waters on that form, and B3LYP-D4 relaxed the whole of the likeliest cluster in which the solute keeps its protons and ligands. Its vibrations are from one-sided differences of DFT's forces, less the potential's estimate of their anharmonic error. A solute X has the chemical potential of X(H₂O)₁₂, less that of (H₂O)₁₂ at a twelfth of the liquid's concentration. One minimum so stands for the liquid's many arrangements. Bound waters may come off as it relaxes, which leaves more than 12 outer ones, and those further ones are subtracted at water's own chemical potential. The solute's conformation isn't searched again among the waters, so it may keep an inner hydrogen bond that they would really open. A free ligand, or an ion with only water's ligands, usually has the mean of two or three independent searches. Any CCSD(T) value with outer waters is ωB97M-V's, plus what CCSD(T) changes in the reaction without them, in which each proton is for this counted as H₃O⁺ less H₂O. There is none if a species has another form among the waters.", "free_energies": "All methods share the terms for nuclear motion: a rigid rotor with B3LYP-D4's unscaled harmonic vibrations, from differences of its forces, with Grimme's free-rotor entropy for modes under about 100 cm⁻¹. Small imaginary wavenumbers, which waters' nearly free turns often give, count as real. The terms include the spin's multiplicity and the symmetry number, which for a complex and its clusters is that of its donors on the nearest ideal polyhedron, halved if it's chiral and its ligand isn't. A linear complex has the whole molecule's, if that is larger. Other forms, conformers and orbital degeneracy aren't counted. Solutes are at 1 mol/L, and water is the pure liquid.", "stand_ins": "So it searched again, with a closed-shell element standing in for the centre, for the outer waters of [Ti(OH)(H₂O)₅]³⁺, and for the outer waters of [Ti(OH)(H₂O)₅]²⁺. DFT relaxed both results with the real element, and the second was taken if it was clearly lower or a new form.", "energies": "Final energies are single points by PySCF, in the def2-TZVPD basis with density fitting, in SMD's continuum of water at 25 °C, with SMD18's radii for Br and I and at least 2 Å for each metal. Elements past Kr have def2's scalar-relativistic core potentials, and there is no other relativity, no spin–orbit coupling and no counterpoise correction. The second continuum is C-PCM, with 1.2 times the van der Waals radii (1.32 Å for H, and at least 2.4 Å for metals) and no surface tensions. The values in a vacuum are on the same structures. There most ions with two or more negative charges don't bind their last electrons, which only the basis holds in. Open shells are unrestricted. Several fillings of the centre's open shell were tried where its levels lie close.", "water": "With outer waters, a water molecule's chemical potential is the step from (H₂O)₁₂ to (H₂O)₁₃, by the means of about 16 searches of each. Without them, it's that of one molecule in the continuum, at 55.34 mol/L.", "protons": "With outer waters, the proton's chemical potential is calculated, as the step from (H₂O)₁₂ to H⁺(H₂O)₁₂. Without them it isn't calculated: its hydration free energy is −1112.5 kJ/mol, which Tissandier and colleagues derived from measurements (as given by Kelly, Cramer and Truhlar, J. Phys. Chem. B 111, 408).", "electrons": "The electron is at the standard hydrogen electrode, with H₂ gas at 1 bar calculated in the same method.", "properties": "Charges, spins and Wiberg's bond orders are of ωB97M-V's orbitals in SMD, in intrinsic atomic orbitals that are built on the free atoms' Hartree–Fock orbitals. The frontier levels are that calculation's too, where the lowest empty one is often a diffuse state, and the dipole is about the centre of mass.", "tests": "Of 464 species that were searched again with twice the starts, 13 came out over 14 kJ/mol lower with outer waters, which is 2.5 powers of ten in a constant, and 13 as much higher. The largest fall was 25 kJ/mol. Of 925 searches of outer waters on ions that had several, 1 ended over 25 kJ/mol above their middle one, or the lower of two. Such a stray is left out, but wouldn't be noticed in a complex with a ligand, which nearly always has only one. In 189 reactions with no outer waters, ωB97M-V/def2-QZVPPD was 2.9 kJ/mol from the main method on average (4.2% of their free energies' mean size). In 189 reactions with no outer waters, ωB97M-V by Psi4 was 0.9 kJ/mol from the main method on average (1.3% of their free energies' mean size).", "runs": "The runs below include those on rival forms, whose warnings needn't apply to the forms that are used."}, "results": [{"model": "with 12 outer waters", "equation": "[Ti(OH)(H₂O)₅]³⁺ + e⁻ ⇌ [Ti(OH)(H₂O)₅]²⁺", "known_error": "Against 76 potentials that were measured, or follow from measured constants, ωB97M-V's values with 12 outer waters were 0.20 V off on average (34% of their mean size), with a mean error of +0.12. The other methods' average misses were: PBE0-D3(BJ) 0.19, r²SCAN-D4 0.31, CCSD(T) 0.08 (on 12). Between like-charged cases that differ only in the ion or the ligand, the 104 changes were off by 35% of their measured mean size, and 96% of the 83 of 0.2 V or more had the right sign. Within one oxidation state, the 46 changes were off by 14% of their measured mean size, and 100% of the 35 of 0.2 V or more had the right sign. The check of ωB97M-V, whose marks were 0.3 V, 50% and 85%, was passed. For the 11 with this case's charges, the mean error was +0.10, with a standard deviation of 0.11. For the 47 with only water's ligands, the mean error was +0.14, with a standard deviation of 0.27. Too few have this ion to give an error for those.", "scatter": "Independent searches of one solute's outer waters scatter by about 6 kJ/mol, which here is a standard deviation of about 0.05 in the value.", "standard potential against the hydrogen electrode, in V": {"ωB97M-V": 0.47, "PBE0-D3(BJ)": 0.34, "r²SCAN-D4": -0.2}, "agreement": "The 3 methods differ in sign, and span 0.67, or 143% of ωB97M-V's value. They share the structures and the model of the water, whose errors aren't in that spread."}, {"model": "with no outer waters", "equation": "[Ti(OH)(H₂O)₅]³⁺ + e⁻ ⇌ [Ti(OH)(H₂O)₅]²⁺", "known_error": "Against 76 potentials that were measured, or follow from measured constants, ωB97M-V's values with no outer waters were 0.47 V off on average (83% of their mean size), with a mean error of +0.43. The other methods' average misses were: PBE0-D3(BJ) 0.36, r²SCAN-D4 0.27, LC-ωPBE-D3(BJ) 0.44, CCSD(T) 0.29 (on 12). Between like-charged cases that differ only in the ion or the ligand, the 104 changes were off by 29% of their measured mean size, and 99% of the 83 of 0.2 V or more had the right sign. Within one oxidation state, the 46 changes were off by 18% of their measured mean size, and 100% of the 35 of 0.2 V or more had the right sign. The check of ωB97M-V, whose marks were 0.3 V, 50% and 85%, was missed. For the 11 with this case's charges, the mean error was +0.71, with a standard deviation of 0.29. For the 47 with only water's ligands, the mean error was +0.43, with a standard deviation of 0.37. Too few have this ion to give an error for those.", "standard potential against the hydrogen electrode, in V": {"ωB97M-V": 1.45, "PBE0-D3(BJ)": 1.18, "r²SCAN-D4": 0.72, "LC-ωPBE-D3(BJ)": 1.37}, "agreement": "The 4 methods agree in sign, and span 0.73, or 50% of ωB97M-V's value. They share the structures and the model of the water, whose errors aren't in that spread.", "in_another_continuum": {"ωB97M-V in C-PCM": 1.96}}], "free_energy's_parts_kJ_per_mol, with H₂ as the reductant": {"ωB97M-V energy in a vacuum": 6.1, "ωB97M-V SMD solvation": 1003.0, "the protons' cited hydration": -1112.5, "B3LYP-D4 nuclear motion, with spin and symmetry": -36.5, "total with no outer waters": -139.8, "ωB97M-V change to the model with outer waters": 94.7, "total with 12 outer waters": -45.1}, "species": [{"species": "[Ti(OH)(H₂O)₅]³⁺", "spin": "singlet", "coordination_number": 6, "shape": "octahedral", "opposite_each_other": ["H₂O and H₂O", "H₂O and H₂O", "H₂O and OH"], "bonds_to_the_centre": [{"donor": "OH", "B3LYP-D4_lengths_Å": [1.706], "ωB97M-V_bond_orders": [1.49]}, {"donor": "H₂O", "B3LYP-D4_lengths_Å": [2.013, 2.013, 2.015, 2.042, 2.079], "ωB97M-V_bond_orders": [0.49, 0.5, 0.5, 0.44, 0.37]}], "ωB97M-V_charges_e": {"Ti": 1.6, "H₂O, on average": 0.29, "OH": -0.03}, "most_positive_proton": {"on": "O", "ωB97M-V_charge_e": 0.47, "B3LYP-D4_bond_length_Å": 0.974}, "ωB97M-V_levels_eV": {"highest filled": -13.254, "lowest empty": -1.678}, "ωB97M-V_dipole_D": 4.73, "ωB97M-V_SMD_solvation_energy_kJ_per_mol": -1977.2, "B3LYP-D4_zero_point_energy_kJ_per_mol": 363.1, "symmetry_number": 4, "searched": {"relaxations by the learned potential": 264, "constitutions ranked by DFT": 9, "forms that DFT began to relax": 6}, "other_forms": [{"form": "[Ti(OH)(H₂O)₆]³⁺", "spin": "singlet", "shape": "pentagonal bipyramidal", "donors": {"H₂O": 6, "OH": 1}, "free_energy_above_it_with_no_outer_waters_kJ_per_mol": {"ωB97M-V": 14.2, "PBE0-D3(BJ)": 16.9, "r²SCAN-D4": 8.9, "LC-ωPBE-D3(BJ)": 20.9}}], "B3LYP-D4_harmonic_wavenumbers_cm⁻¹": "88 115 120 147 154 171 180 189 203 222 234 246 249 256 279 283 302 315 325 385 393 406 417 478 490 492 669 678 699 726 806 868 1563 1575 1588 1591 1676 3690 3694 3696 3702 3713 3736 3773 3777 3778 3778 3791", "B3LYP-D4_atoms_Å": "Ti 0.000 0.000 0.000; O 0.587 1.917 0.195; O -0.501 -1.964 0.250; O -1.961 0.373 0.261; O 0.105 0.070 2.075; O -0.118 0.165 -1.694; O 1.889 -0.694 0.032; H 0.985 2.327 0.985; H 0.821 2.452 -0.584; H -1.394 -2.229 0.534; H 0.134 -2.624 0.583; H -2.425 0.232 1.106; H -2.605 0.311 -0.468; H -0.194 -0.683 2.615; H 0.058 0.868 2.630; H -0.255 0.485 -2.604; H 2.296 -1.078 0.831; H 2.317 -1.080 -0.755", "forms_compared_with_outer_waters": {"about": "Each is from its own search, and as DFT left it. Their free energies are by ωB97M-V and the learned potential's vibrations, and are unsure by about 10 kJ/mol. ", "forms": [{"form": "[Ti(OH)(H₂O)₅]³⁺", "spin": "singlet", "shape": "octahedral", "donors": {"H₂O": 5, "OH": 1}, "free_energy_kJ_per_mol": 0}, {"form": "[Ti(OH)(H₂O)₆]³⁺", "spin": "singlet", "shape": "pentagonal bipyramidal", "donors": {"H₂O": 6, "OH": 1}, "free_energy_kJ_per_mol": 23}]}, "its_clusters_with_outer_waters": [{"hydrogen_bonds_given_to_the_outer_waters": 11, "hydrogen_bonds_taken_from_them": 0, "ωB97M-V_charge_on_them_e": 1.11, "B3LYP-D4_bonds_to_the_centre_Å": {"OH": [1.73], "H₂O": [1.981, 1.986, 2.034, 2.039, 2.133]}, "ωB97M-V_chemical_potential_less_that_with_no_outer_waters_kJ_per_mol": -123.1}, {"hydrogen_bonds_given_to_the_outer_waters": 10, "hydrogen_bonds_taken_from_them": 1, "ωB97M-V_charge_on_them_e": 1.07, "B3LYP-D4_bonds_to_the_centre_Å": {"OH": [1.728], "H₂O": [1.982, 2.0, 2.007, 2.038, 2.136]}, "ωB97M-V_chemical_potential_less_that_with_no_outer_waters_kJ_per_mol": -125.9}], "the_first_cluster's_B3LYP-D4_atoms_Å": "Ti 0.000 0.000 0.000; O 0.760 1.818 0.248; O -0.544 -1.954 0.208; O -1.881 0.493 0.375; O 0.141 -0.013 2.129; O -0.219 0.279 -1.693; O 1.880 -0.776 -0.055; H 1.038 2.159 1.139; H 0.461 2.595 -0.363; H -1.271 -2.151 0.879; H 0.204 -2.577 0.441; H -2.343 0.385 1.266; H -2.456 1.037 -0.249; H 0.252 -0.858 2.640; H 0.613 0.712 2.596; H -0.642 0.918 -2.367; H 2.028 -1.648 0.403; H 2.661 -0.163 0.135; O -3.277 2.050 -1.201; H -3.141 2.947 -0.806; H -4.236 1.910 -1.247; O 0.231 -2.398 3.360; H 0.290 -2.461 4.325; H -0.702 -2.606 3.124; O -0.049 3.698 -1.270; H -0.377 3.246 -2.075; H -0.866 4.046 -0.844; O -5.710 0.828 2.153; H -5.846 1.786 2.225; H -6.370 0.442 2.751; O -3.162 0.073 2.602; H -2.825 0.497 3.407; H -4.109 0.360 2.504; O -2.491 4.443 -0.144; H -2.533 4.510 0.823; H -2.888 5.266 -0.473; O -2.248 -2.459 2.143; H -2.939 -3.130 2.035; H -2.705 -1.613 2.374; O 3.902 0.823 0.383; H 3.577 1.736 0.443; H 4.336 0.658 1.236; O 1.423 2.308 2.789; H 2.362 2.346 3.030; H 0.989 3.007 3.304; O 1.638 -3.134 1.107; H 1.349 -3.072 2.043; H 2.022 -4.034 0.954; O -1.381 2.030 -3.145; H -2.238 2.053 -2.654; H -1.584 1.894 -4.083; O 2.695 -5.585 0.580; H 2.148 -6.323 0.893; H 3.562 -5.733 0.991"}, {"species": "[Ti(OH)(H₂O)₅]²⁺", "spin": "doublet", "spins_tried": ["doublet"], "ωB97M-V_⟨S²⟩": 0.752, "coordination_number": 6, "shape": "octahedral", "opposite_each_other": ["H₂O and H₂O", "H₂O and H₂O", "H₂O and OH"], "bonds_to_the_centre": [{"donor": "OH", "B3LYP-D4_lengths_Å": [1.819], "ωB97M-V_bond_orders": [1.04]}, {"donor": "H₂O", "B3LYP-D4_lengths_Å": [2.105, 2.107, 2.115, 2.164, 2.204], "ωB97M-V_bond_orders": [0.36, 0.35, 0.35, 0.31, 0.27]}], "ωB97M-V_charges_e": {"Ti": 1.42, "OH": -0.36, "H₂O, on average": 0.19}, "ωB97M-V_spin_on_the_centre": 1.01, "most_positive_proton": {"on": "O", "ωB97M-V_charge_e": 0.445, "B3LYP-D4_bond_length_Å": 0.972}, "ωB97M-V_levels_eV": {"highest filled": -8.964, "lowest empty": 0.325}, "ωB97M-V_dipole_D": 11.04, "ωB97M-V_SMD_solvation_energy_kJ_per_mol": -974.2, "B3LYP-D4_zero_point_energy_kJ_per_mol": 352.0, "symmetry_number": 4, "searched": {"relaxations by the learned potential": 396, "constitutions ranked by DFT": 12, "forms that DFT began to relax": 12}, "B3LYP-D4_harmonic_wavenumbers_cm⁻¹": "67i 67 88 108 118 136 142 149 163 169 170 180 190 192 204 245 259 271 278 300 322 339 360 394 406 424 552 571 587 600 604 687 1574 1577 1581 1584 1589 3735 3738 3740 3743 3748 3811 3813 3816 3817 3820 3825", "B3LYP-D4_atoms_Å": "Ti 0.000 0.000 0.000; O -0.751 -0.925 1.374; O 1.716 0.664 1.042; O -1.059 1.786 0.611; O 0.777 1.401 -1.514; O 1.170 -1.530 -0.847; O -1.442 -0.404 -1.483; H -0.970 -0.723 2.296; H 2.595 0.286 0.871; H 1.849 1.602 1.256; H -0.875 2.600 0.113; H -2.026 1.730 0.686; H 1.727 1.602 -1.523; H 0.513 1.281 -2.441; H 0.913 -1.984 -1.668; H 2.141 -1.501 -0.832; H -1.268 -1.011 -2.222; H -2.027 0.294 -1.822", "its_clusters_with_outer_waters": [{"hydrogen_bonds_given_to_the_outer_waters": 10, "hydrogen_bonds_taken_from_them": 3, "ωB97M-V_charge_on_them_e": 0.64, "B3LYP-D4_bonds_to_the_centre_Å": {"OH": [1.879], "H₂O": [2.083, 2.088, 2.13, 2.179, 2.189]}, "ωB97M-V_chemical_potential_less_that_with_no_outer_waters_kJ_per_mol": -35.7}, {"hydrogen_bonds_given_to_the_outer_waters": 11, "hydrogen_bonds_taken_from_them": 1, "ωB97M-V_charge_on_them_e": 0.72, "B3LYP-D4_bonds_to_the_centre_Å": {"OH": [1.82], "H₂O": [2.12, 2.121, 2.124, 2.139, 2.382]}, "ωB97M-V_chemical_potential_less_that_with_no_outer_waters_kJ_per_mol": -29.9}, {"hydrogen_bonds_given_to_the_outer_waters": 10, "hydrogen_bonds_taken_from_them": 1, "ωB97M-V_charge_on_them_e": 0.7, "B3LYP-D4_bonds_to_the_centre_Å": {"OH": [1.884], "H₂O": [2.083, 2.112, 2.13, 2.138, 2.151]}, "ωB97M-V_chemical_potential_less_that_with_no_outer_waters_kJ_per_mol": -44.9}], "the_first_cluster's_B3LYP-D4_atoms_Å": "Ti 0.000 0.000 0.000; O -0.567 -1.370 1.155; O 1.629 0.682 1.115; O -1.238 1.485 1.026; O 0.482 1.687 -1.293; O 1.234 -1.220 -1.151; O -1.600 -0.346 -1.363; H -0.830 -2.256 0.860; H 2.538 0.677 0.712; H 1.496 1.560 1.564; H -1.951 1.820 0.430; H -1.685 1.065 1.808; H 1.376 1.626 -1.738; H -0.168 1.957 -1.993; H 1.387 -1.027 -2.112; H 2.088 -1.587 -0.797; H -1.381 -0.382 -2.331; H -2.303 0.338 -1.274; O 1.743 -0.464 -3.696; H 2.328 -0.993 -4.258; H 2.260 0.330 -3.415; O -1.343 2.386 -3.161; H -1.145 3.102 -3.784; H -1.294 1.543 -3.672; O -2.178 -0.127 2.973; H -1.751 -0.025 3.837; H -1.604 -0.756 2.469; O 1.209 4.245 -0.364; H 0.845 3.383 -0.670; H 0.503 4.891 -0.524; O 4.012 0.506 -0.116; H 4.830 0.792 0.318; H 4.051 -0.481 -0.174; O 2.915 1.595 -2.391; H 3.428 1.243 -1.626; H 3.124 2.561 -2.443; O 3.276 4.302 -2.227; H 2.539 4.415 -1.581; H 3.017 4.823 -3.002; O 0.852 3.044 2.162; H 1.072 3.632 1.407; H -0.033 2.702 1.919; O 4.806 -3.556 -2.334; H 4.173 -3.858 -3.004; H 5.449 -3.023 -2.829; O -0.945 -0.179 -3.979; H -1.331 -0.730 -4.676; H 0.034 -0.313 -4.019; O 3.620 -2.157 -0.331; H 4.061 -2.682 -1.049; H 3.658 -2.704 0.469; O -2.986 2.003 -1.002; H -2.552 2.344 -1.817; H -3.916 2.270 -1.044"}], "run_times": ["a search by a learned potential (OrbMol-v2, with a cheap continuum), with single points by B3LYP-D4 in C-PCM water in PySCF, 3 runs (3 to 24 atoms): 18 to 333 s each on 8 vCPUs (AMD EPYC).", "relaxation of the likeliest forms by B3LYP-D4 in C-PCM water, in PySCF, 3 runs (21 to 24 atoms): 561 to 882 s each on 8 vCPUs (AMD EPYC).", "a search by a learned potential (OrbMol-v2, with a cheap continuum), with single points and forces by B3LYP-D4 in C-PCM water in PySCF, 3 runs (21 to 24 atoms): 231 to 417 s each on 8 vCPUs (AMD EPYC).", "relaxation of the likeliest forms by B3LYP-D4 in C-PCM water, in PySCF (3 atoms): 17 s on 4 vCPUs (AMD EPYC).", "vibrations by B3LYP-D4 in C-PCM water, in PySCF, 2 runs (2 to 3 atoms): 5 to 7 s each on 4 vCPUs (AMD EPYC).", "def2-TZVPD single points in PySCF, in four functionals in SMD water, and in ωB97M-V also in C-PCM and a vacuum, 10 runs (2 to 24 atoms): 5 to 834 s each on 4 vCPUs (AMD EPYC).", "vibrations by B3LYP-D4 in C-PCM water, in PySCF, 3 runs (18 to 21 atoms): 320 to 477 s each on 16 vCPUs (AMD EPYC).", "a search of outer waters by a learned potential (OrbMol-v2, with a cheap continuum), 7 runs (54 to 57 atoms): 584 to 1,516 s each on 32 vCPUs (AMD EPYC, Intel Xeon).", "relaxation with outer waters by B3LYP-D4 in C-PCM water, in PySCF, 14 runs (54 to 57 atoms): 689 to 2,716 s each on 16 vCPUs (AMD EPYC, Intel Xeon).", "a search of outer waters by a learned potential (OrbMol-v2, with a cheap continuum), with a closed-shell stand-in for the centre, 7 runs (54 to 57 atoms): 1,071 to 1,625 s each on 32 vCPUs (AMD EPYC, Intel Xeon).", "def2-TZVPD single points in PySCF, in three functionals in SMD water, 5 runs (54 atoms): 1,085 to 1,561 s each on 16 vCPUs (AMD EPYC, Intel Xeon).", "def2-TZVPD single points in PySCF, in three functionals in SMD water, 2 runs (57 atoms): 711 to 939 s each on 32 vCPUs (AMD EPYC, Intel Xeon).", "vibrations with outer waters by B3LYP-D4 in C-PCM water, in PySCF, 13 runs (54 atoms): 1,410 to 2,661 s each on 32 vCPUs (AMD EPYC, Intel Xeon).", "relaxation by B3LYP-D4 in C-PCM water, in PySCF (2 atoms): 17 s on 4 vCPUs (AMD EPYC)."]}